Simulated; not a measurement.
{"formula": "Cs2YPuSe4", "space_group": "P2/m", "property": "magnetic ground state among collinear orders", "method": {"name": "r²SCAN+rVV10", "program": "dft", "known_error": "On compounds of Ce, Yb and the actinides in our tests, it told rightly whether a magnet has a net moment or is an antiferromagnet in 29 of 41, and gave moments to 30 of 43 that have no magnetic order."}, "notes": ["The moments are spins alone, and a site's is that within a sphere whose radius is about 0.4 of its atom's shortest bond.", "A label such as Se2 counts that element's sites, in the structure's order.", "The values with spin–orbit coupling rest on a further run, with no atom moved and the spins started along c. All the others leave it out. A small change in an actinide's spin doesn't show that the coupling matters little.", "A partly filled 5f shell has several states in r²SCAN, and a calculation can end in one that is up to 0.1 eV per atom above the lowest, with another gap and another ranking of the magnetic orders.", "The moments on plutonium are the spins alone, without the orbital moment, which opposes the spin and is usually as large or larger. The real moments on plutonium, and their order, may be quite different, or they may vanish. With five 5f electrons plutonium's real moment is about 1 μB at most, and with six it is zero, so a larger spin here doesn't mean a larger real moment.", "r²SCAN puts the filled 5f levels of plutonium too high and the empty ones too low, so the real gap may be much wider than r²SCAN's."], "caution": "Some of these results are doubtful; see the notes after them.", "values": {"magnetic_order": "ferromagnetic", "kind_of_order_is_decided_in_this_method": false, "net_moment_μB_per_formula_unit": 5.0, "magnetisation_T": 0.22, "site_moments_μB": {"Pu": 4.82, "Se2": -0.04}, "with_spin_orbit": {"sizes_of_spin_moments_μB": {"Pu": 4.64}, "net_spin_moment_μB_per_formula_unit": 4.85}, "without_it_on_the_same_k_points": {"sizes_of_spin_moments_μB": {"Pu": 4.82}, "net_spin_moment_μB_per_formula_unit": 5.0}, "list_of_orders": [{"order": "spins opposed in all of the Pu–Pu pairs at 4.29 Å, none at 7.38 Å and none at 8.66 Å", "energy_meV_per_magnetic_atom": -0.2}, {"order": "spins opposed in all of the Pu–Pu pairs at 4.29 Å, all at 7.38 Å and none at 8.66 Å", "energy_meV_per_magnetic_atom": -0.1}, {"order": "spins opposed in none of the Pu–Pu pairs at 4.29 Å, none at 7.38 Å and all at 8.66 Å", "energy_meV_per_magnetic_atom": -0.1}, {"order": "parallel spins", "energy_meV_per_magnetic_atom": 0}]}, "structure": {"cell": {"a": 7.383, "b": 4.289, "c": 8.656, "beta": 106.56}, "sites": [["Cs", "1a", 0, 0, 0], ["Cs", "1e", 0.5, 0.5, 0], ["Y", "1f", 0, 0.5, 0.5], ["Pu", "1g", 0.5, 0, 0.5], ["Se", "2m", 0.2245, 0, 0.6871], ["Se", "2n", 0.2661, 0.5, 0.312]], "relaxed_in": "r²SCAN+rVV10", "starting_structure": "a calculated one from the Alexandria database"}, "ground_state": {"method": "r²SCAN+rVV10", "program": "dft", "energy_above_hull_meV_per_atom": 4}, "notes_on_the_results": {"notes": ["By their coarse meshes of k-points, the list's energies can be several meV off.", "The lowest orders that were compared lie within 1 meV per magnetic atom of each other, so in this method the crystal would order only below about 10 K, if at all, unless other pairs of spins couple more strongly.", "The magnetic order is undecided, since the lowest states are too close to rank with confidence. One of them has opposed spins and no net moment, and the values are for another.", "This is the lowest state found from eight collinear starts. The list's distances and energies, per Pu, are from rougher runs with fewer k-points, on the structure relaxed from parallel spins. With the full k-points, and relaxed only where that promised a gain, the best other state lies 0.4 meV per Pu higher. The gap depends on the order: in r²SCAN+rVV10 and on the same k-points, another state, with opposed spins and no net moment, has a gap that is 0.39 eV wider. The list leaves out further states, from +0.1 up."]}}